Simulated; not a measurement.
{"formula": "CsFeVF6", "space_group": "Imma", "property": "Bader charges", "method": {"name": "r²SCAN+U (U = 2.5 eV on Fe and 1 eV on V), with Bader's analysis of the density", "program": "our DFT code", "known_error": "In our tests on over 100 crystals, our DFT code's and VASP's mean charges of an element differed by 0.01 e in the median, and by about 0.3 e at most, in perchlorates, where our DFT code's match a calculation with all the electrons."}, "notes": ["A Bader charge is not an oxidation state: in a salt it's usually smaller, and in an alloy it also counts how the atoms share the space.", "Our own script averages the atoms' charges, and gives any maximum of the density on a bond between two like atoms of a non-metal or metalloid to those atoms.", "The remaining notes are on the crystal's structure and ground state.", "In our tests on five chlorides and bromides, the gap in r²SCAN with a U was up to 1.5 eV too narrow. We have tested no fluoride, whose gap may be several eV too narrow.", "r²SCAN+U can choose the wrong magnetic order, or give one to a crystal that really has none."], "values": {"mean_charges_e": {"Cs": 0.95, "Fe": 1.62, "V": 2.12, "F": -0.78}, "mean_basin_volumes_Å3": {"Cs": 38.4, "Fe": 9.6, "V": 7.7, "F": 14.9}}, "structure": {"cell": {"a": 7.284, "b": 7.581, "c": 10.496}, "sites": [["Cs", "4e", 0, 0.25, 0.6287], ["Fe", "4c", 0.25, 0.25, 0.25], ["V", "4a", 0, 0, 0], ["F", "4e", 0, 0.25, 0.3281], ["F", "4e", 0, 0.25, 0.9413], ["F", "16j", 0.1875, 0.0427, 0.124]], "relaxed_in": "r²SCAN+U (U = 2.5 eV on Fe and 1 eV on V)", "starting_structure": "a calculated one from the Materials Project"}, "ground_state": {"method": "r²SCAN+U", "program": "our DFT code", "energy_above_hull_meV_per_atom": 0, "magnetic_order": "antiferromagnetic"}, "run_times": {"this_property": ["Our DFT code, r²SCAN+U single point with Bader charges (18 atoms, 5×5×5 k-mesh, spin-polarised): 70 s on 16 vCPUs (Intel Xeon)."]}}